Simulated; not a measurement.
{"formula": "Na3CrH7", "space_group": "Cm", "property": "magnetocrystalline anisotropy and orbital moments", "method": {"name": "r²SCAN with spin–orbit coupling, in the projected form, by second variation", "program": "dft", "known_error": "Our tests hardly cover such a crystal, and so don't give its error. r²SCAN has no unique form for spins that can tilt. On 60 random magnets with small cells, in the DFT code but with older PAW data and coarser k-meshes, the spin–orbit part in its multicollinear form, which we trust less, differed from the projected form's by a median of 21%, and had the other sign for 6. In the projected form, second variation came within 10% of self-consistent runs for 56 of the 58 of those that had both."}, "notes": ["The anisotropy is for 0 K, and includes the dipolar energy. We haven't tested the orbital moments against measurements.", "An element's sites are numbered as they come in the structure.", "The remaining notes are on the crystal's structure and ground state.", "r²SCAN can choose the wrong magnetic order, or give one to a crystal that really has none."], "caution": "Some of these results are doubtful; see the notes after them.", "values": {"anisotropy_constant_MJ_per_m3": 0.0065, "anisotropy_energy_meV_per_magnetic_atom": 0.0045, "easy_axis": "[1 0 0.26]", "hard_axis": "[0.41 0 1]", "direction_is_clear_of_the_known_error": false, "orbital_moments_μB": {"spins along [1 0 0.26]": {"Cr": -0.012}, "spins along b": {"Cr": -0.012}}}, "structure": {"cell": {"a": 7.519, "b": 7.734, "c": 5.337, "beta": 133.93}, "sites": [["Na", "2a", 0, 0, 0], ["Na", "4b", 0.0214, 0.2566, 0.5096], ["Cr", "2a", 0.5173, 0, 0.9888], ["H", "2a", 0.259, 0, 0.9118], ["H", "2a", 0.3348, 0, 0.5474], ["H", "2a", 0.7008, 0, 0.4322], ["H", "4b", 0.2159, 0.3818, 0.0313], ["H", "4b", 0.4514, 0.2071, 0.9722]], "relaxed_in": "r²SCAN", "starting_structure": "a calculated one from the Alexandria database"}, "ground_state": {"method": "r²SCAN", "program": "dft", "energy_above_hull_meV_per_atom": 34, "magnetic_order": "antiferromagnetic"}, "notes_on_the_results": {"notes": ["In the calculated order, spins are parallel out to 5.34 Å, and opposed in all of the Cr–Cr pairs at 5.39 Å and in none at 5.42 Å. The real crystal's pattern can be another.", "These values may be far off, even in sign, since it is an insulator whose Cr has 2 of one spin's d orbitals, and none of the other's, over 80% full.", "Spin–orbit coupling is added to the collinear state by second variation. In r²SCAN the spin moments within atomic spheres are Cr ±1.44, H4 ±0.03 μB. Without spin–orbit coupling, and on a rough k-mesh, the gap is about 3.0 eV.", "The easiest direction comes out as [1 0 0.26]. Spins along b cost 0.0045 meV per magnetic atom more, and along [0.41 0 1], the hardest, 0.1026. The barrier between the first two is K = 0.0065 MJ/m³, to within about 0.0001 from the k-points and their smearing. K is less than semilocal functionals usually miss by in an insulator, so which direction is easier isn't settled.", "In meV per magnetic atom, the energy along b less that along [1 0 0.26] is made of −0.0025 from spin–orbit coupling in second variation and +0.0071 from the dipolar fields between the atoms (without a sample's shape). Half the change in each element's spin–orbit energy is Na +0.0000, Cr −0.0025, H +0.0000. That splits what two elements cause together equally between them, and would add up to the first part if second order were exact.", "Orbital moments are means over a site's atoms, projected on orthogonalised (Löwdin) atomic orbitals, in second variation, and positive where parallel to the atom's spin.", "The dipolar part is summed over the spin density of the run without spin–orbit coupling. It leaves out each atom's field on itself, taking an atom to be all the points that lie nearest to it. With touching spheres as the atoms, it would be +0.0069 meV per magnetic atom, in place of +0.0071.", "In its projected form, r²SCAN sees the spin density only along the direction that is being tested, so a tilt of the spins away from that direction has no exchange field.", "The finest k-mesh has 360 points, with a smearing of 0.05 eV. The directions are compared by their free energies at that smearing. The PAW data and the cutoff, of 561 eV, are the defaults of the DFT code.", "The remaining notes are on the crystal's structure and ground state.", "Another structure of this formula, one built by analogy with a form of Na₃RuH₇, in space group P4_2/mnm, lies 18 meV per atom below the crystal.", "Without a U, the gap in r²SCAN of a compound with moments on an open d shell can be several times too narrow."]}, "run_times": {"this_property": ["r²SCAN single point (22 atoms, 45 k-points, spin-polarised): 12 s on 4 vCPUs (Intel Xeon).", "NumPy and SciPy, dipolar sum over the spin density: 12 s on 4 vCPUs (Intel Xeon).", "r²SCAN single point with force-theorem magnetic anisotropy, continued from the converged state (22 atoms, 45 k-points, 360-point k-mesh for the non-self-consistent bands, spin-polarised): 2.7 min on 4 vCPUs (Intel Xeon).", "Together these used 12 vCPU-minutes."]}}